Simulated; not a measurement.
{"formula": "Cu6TaNbS8", "space_group": "P-4m2", "property": "band gap under pressure", "method": {"name": "r²SCAN, from cells of slightly less and more volume with the shape and atoms relaxed, at 0 K", "program": "dft", "known_error": "In our tests of r²SCAN on nine mostly stiff crystals without moments, the gap's dE/d ln V was on average 1.0 eV from the measured one and its dE/dP 7 meV per GPa, though a soft crystal's error per GPa can be many times that."}, "notes": ["The slopes leave out spin–orbit coupling, which can change them.", "The remaining notes are on the crystal's structure and ground state.", "r²SCAN puts Cu's and Ag's filled d levels too high, so such a compound's gap is typically 0.6 to 1.1 eV too narrow, and can close."], "caution": "Some of these results are doubtful; see the notes after them.", "structure": {"cell": {"a": 7.763, "c": 5.489}, "sites": [["Cu", "1a", 0, 0, 0], ["Cu", "1b", 0.5, 0.5, 0], ["Cu", "4i", 0.2495, 0.2495, 0.5], ["Ta", "1c", 0.5, 0.5, 0.5], ["Nb", "1d", 0, 0, 0.5], ["S", "4j", 0.243, 0, 0.2569], ["S", "4k", 0.2574, 0.5, 0.2575]], "relaxed_in": "r²SCAN", "starting_structure": "a calculated one from the Materials Project"}, "values": {"gap_slope_with_pressure_meV_per_GPa": -1.3, "gap_slope_with_log_volume_eV": 0.05, "least_direct_gap_slope_with_log_volume_eV": null, "hydrostatic_bulk_modulus_GPa": 42.8}, "ground_state": {"method": "r²SCAN", "program": "dft", "energy_above_hull_meV_per_atom": 0, "band_gap_eV": 1.87, "band_gap_with_spin_orbit_eV": 1.84, "magnetic_order": "none"}, "notes_on_the_results": {"notes": ["With 2% less and more volume (steps of 0.02 in ln V), and the shape and atoms relaxed, the pressure changes by +0.89 and −0.82 GPa, which is a bulk modulus of 42.8 GPa. Each 1% of volume changes a by 0.33% and c by 0.33%.", "The r²SCAN gap changes by −2 meV when squeezed and by 0 meV when stretched, so dE/d ln V is 0.05 eV and dE/dP is −1.3 meV per GPa. The two sides differ, so that slope is rough.", "The least direct gap is given no slope, since the cell folds the bands of a smaller one.", "A slope of under 1 eV in the volume is within the method's error, so even its sign is unsure."]}, "run_times": {"this_property": ["r²SCAN relaxation in a fixed cell, 5 runs (16 atoms, 175 k-points): from 14 s (2 steps) to 29 s (3 steps) on 16 vCPUs (AMD EPYC), summing to 1.8 min.", "r²SCAN single point with band energies, 3 runs (16 atoms, bands at 36 k-points): from 28 s to 41 s (both of those: 45 k-points) on 4 vCPUs (AMD EPYC), summing to 1.8 min.", "Together these used 36 vCPU-minutes."]}}